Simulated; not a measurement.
{"material": "IrGe on β-Ga₂O₃(100)", "family": "contacts to zinc oxide and gallium oxide", "design": {"semiconductor": "beta-Ga2O3", "face": "(100)", "contact": "IrGe"}, "name": "IrGe on β-Ga₂O₃(100)", "semiconductor": "beta-Ga2O3", "semiconductor_face": "(100)", "contact": "IrGe", "contact_structure": "MnP type", "contact_space_group": "Pnma", "spin": "none, so any magnetic order is left out", "terminating_element": null, "segregated_element": null, "method": "Periodic cells of alternating semiconductor and contact, each with two interfaces and its own orientation of the contact, which takes the strain. The learned potential PET-MAD chose each cell's endings and arrangement. The DFT code then relaxed all but the semiconductor's middle in r²SCAN (PAW, 480 eV). A barrier joins r²SCAN's Fermi level to the bulk's HSE06 band edges through the electrostatic potential in that middle. It and the interface energy are means of the cell's two interfaces. The interface energy is against the bulk semiconductor and the strained contact, whose strain energy is the learned potential's, at the chemical potentials given, which are in the middle of any range that is left free, and against the pure element for any added atoms. That with no reservoir has each cell at the potentials that favour it least, of those that the two crystals allow. A relaxation has settled once its forces are under 0.12 eV/Å and the next step promises under 0.03 eV, or once they are under 0.35 eV/Å and two steps have gained under 0.03 eV.", "check_against_measurements": {"summary": "This method failed its comparison with measurements on such contacts. Against published electron barriers of 28 contacts on ZnO and β-Ga₂O₃, it was 0.57 eV off (root mean square), and 0.28 eV too low on average. The difference between two contacts was 0.75 eV off, which is worse than the 0.25 eV of predicting none, as it makes barriers vary with the metal far more than measured ones do. Compounds and interface energies are unchecked. That comparison came before the search was made to favour stoichiometric faces, and a rerun of most of its cases was still worse than predicting none. The calculated gaps of ZnO and β-Ga₂O₃ are only 2.50 and 4.19 eV, against a measured 3.35 (as quoted in Allen's thesis, University of Canterbury, 2008) and 4.88 (as quoted by Mock et al., Physical Review B 96, 245205, 2017), so hole barriers are probably too low. So these values are this method's, and aren't known to be a real contact's.", "properties": {}}, "notes": ["with one cell, the barrier is that of the arrangement found, and another search could give a different one", "every interface is clean and at 0 K; the search lets the outer 3 to 4 Å of each crystal mix, which for a reactive metal can take up most or all of the contact, as that may be only 11 Å thick", "the search is short and can miss the lowest arrangement, and the barriers have no image lowering or band bending", "the k-mesh is shifted to leave out the zone's centre, so states at a band's very edge aren't sampled; a negative barrier means that the Fermi level lies in the band, and its size is rough", "in choosing the cells, any more or less O than a stoichiometric face has was priced at whichever end of the semiconductor's range of chemical potentials favours it least"], "caution": "Some of these results are doubtful; see the notes after them.", "electron_barrier_eV": 0.4, "hole_barrier_eV": 3.78, "hse06_band_gap_eV": 4.19, "interface_energy_J_per_m2": 1.6, "interface_energy_with_no_reservoir_J_per_m2": 1.76, "values_are": "means over the cells", "cells_without_a_result": 0, "barrier_standard_error_eV": 0.27, "barrier_standard_error_is": "from the 0.27 eV by which such a contact's cells usually scatter", "chemical_potentials_against_the_elements_eV": {"Ga": -2.61, "O": -1.74, "Ir": -0.33, "Ge": -0.33}, "cells": [{"contact_face": "(010)", "contact_strains_percent": [4.3, -3.3], "area_angstrom2": 35.3, "formula": "Ga32Ge16Ir14O48", "electron_barrier_eV": 0.4, "hole_barrier_eV": 3.78, "interface_energy_J_per_m2": 1.6, "k_mesh": [6, 4, 1], "largest_force_eV_per_angstrom": 0.072, "relaxation_settled": true, "thickest_mixed_layer_angstrom": 0.0, "contact_atoms": 30, "contact_atoms_over_3.6_angstrom_from_the_semiconductors": 24, "structure_from_the_learned_potential": {"lattice_angstrom": [[0.0, 5.808, 0.0], [-6.077, 0.0, 0.0], [-1.527, 1.777, 38.71]], "species": ["Ge", "Ge", "Ir", "Ir", "Ir", "Ge", "Ge", "O", "Ga", "O", "O", "O", "Ga", "Ga", "Ga", "O", "O", "O", "O", "Ga", "Ga", "Ga", "Ga", "O", "O", "O", "O", "O", "O", "O", "O", "Ga", "Ga", "Ga", "Ga", "O", "O", "O", "O", "Ga", "Ga", "Ga", "Ga", "O", "O", "O", "O", "O", "O", "O", "O", "Ga", "Ga", "Ga", "Ga", "O", "O", "O", "O", "Ga", "Ga", "Ga", "Ga", "O", "O", "O", "O", "O", "O", "O", "O", "Ga", "Ga", "Ga", "Ga", "O", "O", "O", "O", "Ga", "Ga", "Ga", "O", "O", "O", "Ga", "O", "Ge", "Ge", "Ir", "Ir", "Ir", "Ge", "Ge", "Ir", "Ir", "Ge", "Ge", "Ge", "Ge", "Ir", "Ir", "Ir", "Ir", "Ge", "Ge", "Ge", "Ge", "Ir", "Ir"], "cartesian_positions_angstrom": [[-0.886, 0.972, -15.034], [-4.886, 3.961, -14.956], [-2.686, 2.75, -14.794], [-3.075, 5.646, -14.675], [-0.222, 2.713, -13.506], [-4.296, 1.474, -13.397], [-1.73, 4.486, -13.102], [-1.851, 4.501, -11.182], [-5.946, 2.79, -11.018], [-4.375, 1.506, -11.038], [-1.569, 1.756, -10.947], [-4.523, 4.132, -10.924], [-3.039, 2.943, -10.668], [-1.576, 0.157, -10.022], [-4.544, 5.735, -10.021], [-0.027, 0.033, -9.07], [-6.065, 2.891, -9.008], [-3.053, 0.056, -8.961], [-3.017, 2.928, -8.82], [-4.593, 2.926, -7.858], [-1.451, 2.931, -7.85], [-0.002, 5.764, -7.044], [-3.038, 5.732, -7.028], [-4.579, 4.546, -7.02], [-1.495, 4.542, -6.996], [-4.577, 1.342, -6.904], [-1.496, 1.339, -6.905], [-3.038, 0.15, -5.075], [0.002, 0.154, -5.061], [-3.038, 2.77, -4.931], [0.0, 2.77, -4.931], [-1.519, 1.561, -4.864], [-4.557, 1.561, -4.864], [-3.038, 4.38, -4.054], [0.0, 4.38, -4.054], [-1.519, 4.423, -3.02], [-4.557, 4.423, -3.02], [-1.519, 1.426, -2.931], [-4.557, 1.426, -2.931], [0.0, 1.469, -1.897], [-3.038, 1.469, -1.897], [-1.519, 4.288, -1.087], [-4.557, 4.288, -1.087], [0.0, 3.079, -1.02], [-3.038, 3.079, -1.02], [0.0, 5.69, -0.913], [-3.038, 5.69, -0.913], [-1.519, 4.504, 0.913], [-4.557, 4.504, 0.913], [-1.519, 1.308, 1.02], [-4.557, 1.308, 1.02], [0.0, 0.099, 1.087], [-3.038, 0.099, 1.087], [-1.519, 2.918, 1.897], [-4.557, 2.918, 1.897], [0.0, 2.961, 2.931], [-3.038, 2.961, 2.931], [0.0, 5.772, 3.02], [-3.038, 5.772, 3.02], [-4.557, 0.006, 4.054], [-1.519, 0.006, 4.054], [0.0, 2.826, 4.864], [-3.038, 2.826, 4.864], [-4.557, 1.616, 4.931], [-1.519, 1.616, 4.931], [-4.555, 4.232, 5.062], [-1.519, 4.237, 5.078], [-6.055, 3.048, 6.905], [-3.057, 3.045, 6.904], [-6.053, 5.653, 6.998], [-3.062, 5.648, 7.023], [-1.52, 4.465, 7.029], [-4.561, 4.431, 7.044], [-6.009, 1.457, 7.85], [-3.072, 1.463, 7.859], [-1.498, 1.458, 8.822], [-1.534, 4.327, 8.962], [-4.546, 1.495, 9.007], [-4.585, 4.351, 9.069], [-3.026, 4.461, 10.022], [-0.057, 4.231, 10.025], [-1.521, 1.446, 10.672], [-3.005, 0.254, 10.929], [-0.052, 2.632, 10.951], [-2.86, 2.881, 11.034], [-4.427, 1.597, 11.01], [-0.327, 5.698, 11.179], [-0.217, 5.716, 13.1], [-2.787, 2.917, 13.4], [-4.795, 1.69, 13.496], [-1.57, 4.562, 14.67], [-1.174, 1.649, 14.799], [-3.381, 0.442, 14.945], [-5.458, 3.432, 15.028], [-4.042, 4.526, 16.646], [-4.756, 1.618, 16.7], [-2.404, 2.682, 16.694], [-0.377, 5.66, 16.656], [-3.367, 0.564, 18.472], [-5.45, 3.466, 18.439], [-1.078, 1.664, 18.508], [-1.653, 4.565, 18.43], [-4.118, 4.516, 20.198], [-4.688, 1.612, 20.275], [-2.409, 2.718, 20.266], [-0.334, 5.618, 20.234], [-3.409, 0.523, 22.05], [-5.441, 3.503, 22.013], [-0.998, 1.656, 22.056], [-1.72, 4.562, 22.009]]}, "structure_relaxed_in_r2scan": {"lattice_angstrom": [[0.0, 5.808, 0.0], [-6.077, 0.0, 0.0], [-1.534, 1.748, 38.645]], "species": ["Ge", "Ge", "Ir", "Ir", "Ir", "Ge", "Ge", "O", "Ga", "O", "O", "O", "Ga", "Ga", "Ga", "O", "O", "O", "O", "Ga", "Ga", "Ga", "Ga", "O", "O", "O", "O", "O", "O", "O", "O", "Ga", "Ga", "Ga", "Ga", "O", "O", "O", "O", "Ga", "Ga", "Ga", "Ga", "O", "O", "O", "O", "O", "O", "O", "O", "Ga", "Ga", "Ga", "Ga", "O", "O", "O", "O", "Ga", "Ga", "Ga", "Ga", "O", "O", "O", "O", "O", "O", "O", "O", "Ga", "Ga", "Ga", "Ga", "O", "O", "O", "O", "Ga", "Ga", "Ga", "O", "O", "O", "Ga", "O", "Ge", "Ge", "Ir", "Ir", "Ir", "Ge", "Ge", "Ir", "Ir", "Ge", "Ge", "Ge", "Ge", "Ir", "Ir", "Ir", "Ir", "Ge", "Ge", "Ge", "Ge", "Ir", "Ir"], "cartesian_positions_angstrom": [[-0.856, 0.981, -15.04], [-4.85, 3.995, -14.966], [-2.687, 2.76, -14.795], [-3.044, 5.669, -14.679], [-0.186, 2.74, -13.52], [-4.29, 1.447, -13.417], [-1.683, 4.519, -13.124], [-1.857, 4.499, -11.168], [-5.942, 2.794, -11.057], [-4.381, 1.519, -10.993], [-1.561, 1.771, -10.898], [-4.533, 4.13, -10.878], [-3.033, 2.955, -10.659], [-1.579, 0.153, -10.022], [-4.548, 5.744, -10.009], [-0.034, 0.028, -9.038], [-6.063, 2.894, -8.962], [-3.053, 0.056, -8.937], [-3.015, 2.938, -8.796], [-4.59, 2.934, -7.852], [-1.451, 2.936, -7.843], [-0.004, 5.761, -7.051], [-3.038, 5.732, -7.026], [-4.577, 4.545, -6.971], [-1.499, 4.539, -6.95], [-4.575, 1.344, -6.874], [-1.498, 1.34, -6.872], [-3.039, 0.159, -5.044], [0.002, 0.164, -5.032], [-3.038, 2.77, -4.931], [0.0, 2.77, -4.931], [-1.519, 1.561, -4.864], [-4.557, 1.561, -4.864], [-3.038, 4.38, -4.054], [0.0, 4.38, -4.054], [-1.519, 4.423, -3.02], [-4.557, 4.423, -3.02], [-1.519, 1.426, -2.931], [-4.557, 1.426, -2.931], [0.0, 1.469, -1.897], [-3.038, 1.469, -1.897], [-1.519, 4.288, -1.087], [-4.557, 4.288, -1.087], [0.0, 3.079, -1.02], [-3.038, 3.079, -1.02], [0.0, 5.69, -0.913], [-3.038, 5.69, -0.913], [-1.519, 4.504, 0.913], [-4.557, 4.504, 0.913], [-1.519, 1.308, 1.02], [-4.557, 1.308, 1.02], [0.0, 0.099, 1.087], [-3.038, 0.099, 1.087], [-1.519, 2.918, 1.897], [-4.557, 2.918, 1.897], [0.0, 2.961, 2.931], [-3.038, 2.961, 2.931], [0.0, 5.772, 3.02], [-3.038, 5.772, 3.02], [-4.557, 0.006, 4.054], [-1.519, 0.006, 4.054], [0.0, 2.826, 4.864], [-3.038, 2.826, 4.864], [-4.557, 1.616, 4.931], [-1.519, 1.616, 4.931], [-4.556, 4.223, 5.032], [-1.521, 4.228, 5.046], [-6.057, 3.049, 6.872], [-3.054, 3.045, 6.874], [-6.056, 5.657, 6.95], [-3.059, 5.652, 6.971], [-1.519, 4.465, 7.028], [-4.561, 4.435, 7.052], [-6.009, 1.453, 7.843], [-3.071, 1.455, 7.853], [-1.497, 1.452, 8.796], [-1.535, 4.332, 8.94], [-4.545, 1.496, 8.962], [-4.593, 4.36, 9.04], [-3.031, 4.453, 10.012], [-0.061, 4.237, 10.026], [-1.517, 1.435, 10.66], [-3.016, 0.258, 10.882], [-0.044, 2.618, 10.901], [-2.864, 2.87, 10.995], [-4.424, 1.595, 11.059], [-0.34, 5.7, 11.171], [-0.174, 5.686, 13.13], [-2.779, 2.944, 13.426], [-4.76, 1.665, 13.519], [-1.542, 4.542, 14.685], [-1.177, 1.64, 14.81], [-3.346, 0.412, 14.967], [-5.427, 3.423, 15.042], [-4.022, 4.529, 16.681], [-4.752, 1.614, 16.691], [-2.398, 2.666, 16.713], [-0.347, 5.647, 16.669], [-3.34, 0.565, 18.455], [-5.458, 3.45, 18.429], [-1.05, 1.638, 18.5], [-1.652, 4.545, 18.411], [-4.089, 4.52, 20.152], [-4.689, 1.613, 20.241], [-2.421, 2.706, 20.222], [-0.302, 5.594, 20.196], [-3.386, 0.509, 21.984], [-5.437, 3.491, 21.939], [-0.98, 1.626, 21.966], [-1.717, 4.54, 21.959]]}}], "notes_on_the_results": {"notes": ["the search could add or remove atoms at the chemical potentials given, as if from a reservoir, and the interface energy includes what that gained; had the two crystals been their only source, with pure elements left over, the same cells would give 1.76 J/m², or less if those elements reacted in turn", "the valence edge is the highest level on the k-mesh, without spin–orbit coupling, so the gap and the hole barrier may be a little over this method's converged values"]}, "run_times": ["structure search with the learned potential PET-MAD (110 atoms): 537 s on 16 vCPUs (AMD EPYC).", "r²SCAN relaxation (110 atoms): 120 s on 16 vCPUs (AMD EPYC).", "r²SCAN single point (110 atoms): 314 s on 16 vCPUs (Intel Xeon)."]}